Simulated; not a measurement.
{"formula": "Y3PdCu2Al3", "space_group": "P-62m", "property": "relaxed structure and formation energy", "method": {"name": "r²SCAN", "program": "dft", "known_error": "On alloys and other crystals with few anions or none in our tests, it missed measured formation enthalpies by 0.05 eV per atom and volumes by 1.5% on average. Its competing phases and elements may have used any of our builds. Put on one zero, their energies agreed within 0.13 meV per atom in nine of ten, but about one magnetic run in fifty ended in another state."}, "notes": ["A learned potential took the relaxation's first steps, and DFT finished it. No distortion of lower symmetry was looked for, except any that an order of spins or orbitals brings, so the crystal may be unstable against one.", "The hull is built from a list of measured and predicted phases of these elements, in the same method. Most of those were relaxed by a learned potential and then loosely by DFT, which in a few left the potential's cell as it was.", "In our tests the cohesive energies of 22 transition metals missed by 0.4 eV per atom on average, and a compound carries its elements' errors in proportion.", "The states at the Fermi level are averaged over about 0.1 eV.", "The formation energy is relative to hcp Y (ferromagnetic in r²SCAN, unlike the real metal; the moments lower that metal by about 40 meV per Y atom), fcc Pd (ferromagnetic in r²SCAN, unlike the real metal; the moments lower that metal by about 10 meV per Pd atom), fcc Cu and fcc Al.", "Our list of phases has no other structure of this formula, so none was compared."], "structure": {"cell": {"a": 7.02, "c": 4.097}, "sites": [["Y", "3f", 0.4179, 0, 0], ["Pd", "1a", 0, 0, 0], ["Cu", "2d", "1/3", "2/3", 0.5], ["Al", "3g", 0.7635, 0, 0.5]], "relaxed_in": "r²SCAN", "before_relaxation": {"source": "a calculated one from the Open Quantum Materials Database", "space_group": "P-62m", "cell": {"a": 7.065, "c": 4.067}, "sites": [["Y", "3f", 0.4184, 0, 0], ["Pd", "1a", 0, 0, 0], ["Cu", "2d", "1/3", "2/3", 0.5], ["Al", "3g", 0.7603, 0, 0.5]]}}, "values": {"formation_energy_eV_per_atom": -0.607, "energy_above_hull_meV_per_atom": 21, "cohesive_energy_eV_per_atom": 4.5, "band_gap_eV": 0.0, "states_at_fermi_level_per_eV_per_atom": 0.76, "unenhanced_sommerfeld_coefficient_mJ_per_K2_per_mol_of_atoms": 1.79, "density_g_per_cm3": 5.52, "volume_Å3_per_atom": 19.43, "magnetic_order": "none", "dimensions_of_bonding": 3, "is_polar": false, "nearest_neighbours_Å": {"Pd–Al": 2.64, "Cu–Al": 2.74, "Y–Pd": 2.93}, "neighbours": {"Y": "1 Pd at 2.93 Å, 4 Cu at 2.94 Å, 6 Al (2 at 3.17 and 4 at 3.27 Å) and 4 Y at 3.65 Å", "Pd": "6 Al at 2.64 Å and 3 Y at 2.93 Å", "Cu": "3 Al at 2.74 Å and 6 Y at 2.94 Å", "Al": "2 Pd at 2.64 Å, 2 Cu at 2.74 Å, 2 Al at 2.88 Å and 6 Y (2 at 3.17 and 4 at 3.27 Å)"}, "lowest_mixture_of_other_formulas": [{"formula": "YCuAl", "space_group": "P-62m", "share_of_atoms": 0.5, "formation_energy_eV_per_atom": -0.483, "structure_is_from": "the Materials Project"}, {"formula": "Y3Pd2CuAl3", "space_group": "P-62m", "share_of_atoms": 0.5, "formation_energy_eV_per_atom": -0.774, "structure_is_from": "OQMD"}], "energy_above_that_mixture_meV_per_atom": 21}, "notes_on_the_results": {"notes": ["No lower state came from starting with parallel or opposed spins."]}, "run_times": {"relaxation_and_ground_state": ["The learned potential PET-MAD, first guess at the structure, which DFT may not use (9 atoms): 12 s on 4 vCPUs (AMD EPYC).", "r²SCAN single point, 11 runs: from 8 s (9 atoms, 225 k-points, light settings) to 43 s (18 atoms, 5×5×5 k-mesh, spin-polarised, light settings) on 4 vCPUs (AMD EPYC), summing to 3.4 min.", "r²SCAN single point, 3 runs (18 atoms, spin-polarised, light settings): from 23 s (180 k-points) to 40 s (162 k-points) on 16 vCPUs (AMD EPYC), summing to 1.7 min.", "r²SCAN relaxation (9 atoms, 243 k-points, 6 steps): 23 s on 4 vCPUs (AMD EPYC).", "r²SCAN single point with band energies (9 atoms, 360 k-points, bands at 134 k-points): 12 s on 16 vCPUs (AMD EPYC).", "Together these used 46 vCPU-minutes."]}}